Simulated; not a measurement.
{"formula": "Ni2AsTe2", "space_group": "P6_3/mmc", "property": "band gap", "method": {"name": "HSE06, without phonons or spin–orbit coupling", "program": "dft", "known_error": "In our tests HSE06 closed several narrow gaps, of up to 0.3 eV, and an optical one of 0.75 eV. A zero can also be false where the real crystal has a lower symmetry."}, "notes": ["The calculation keeps the crystal's symmetry, so it could miss a gap that needs orbitals or charges to order, or atoms to pair."], "values": {"band_gap_eV": 0.0, "band_gap_with_spin_orbit_eV": null}, "structure": {"cell": {"a": 3.729, "c": 16.527}, "sites": [["Ni", "4e", 0, 0, 0.1754], ["As", "2c", "1/3", "2/3", 0.25], ["Te", "4f", "1/3", "2/3", 0.5965]], "relaxed_in": "r²SCAN+rVV10", "starting_structure": "a calculated one, made by putting other elements into a structure from the Materials Project or the Crystallography Open Database and relaxing it with the learned potential PET-OMat"}, "ground_state": {"method": "r²SCAN+rVV10", "program": "dft", "energy_above_hull_meV_per_atom": 10, "band_gap_eV": 0.0, "band_gap_with_spin_orbit_eV": 0.0, "magnetic_order": "none"}, "notes_on_the_results": {"notes": ["HSE06 with spin–orbit coupling wasn't run, since so plain a metal would have no gap with it either."]}, "run_times": {"this_property": ["HSE06 single point with band energies (10 atoms, 98 k-points, bands at 6 k-points): 2.1 min on 16 vCPUs (AMD EPYC).", "HSE06 single point (10 atoms, 98 k-points): 27 s on 16 vCPUs (AMD EPYC).", "Together these used 41 vCPU-minutes."]}}